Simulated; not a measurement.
{"material": "amorphous Si₃₁Al₂₃Sr₂₃Zr₂₃ oxynitride with 44% N", "nominal_atomic_percent": {"Al": 9.76, "N": 25.33, "O": 32.24, "Si": 13.15, "Sr": 9.76, "Zr": 9.76}, "how_its_cells_were_made": "The learned potential PET-MAD-S 1.6 cooled 6 melts of about 100 atoms (starting temperature 3800 to 4500 K) at 84 to 99 K/ps, with its pressure corrected to DFT's, to 45% of their starting temperature, and then to 300 K in a few ps. VASP, in r²SCAN+rVV10 without spin, then relaxed each glass's atoms and volume at 0 K. Springs kept the hot anions from pairing. So fast a quench leaves more disorder than a real glass has, and the composition may really crystallise or unmix.", "cell": "Number 5 of 6. One cell's values scatter about the glass's.", "atoms_in_the_cell": {"Al": 10, "N": 24, "O": 32, "Si": 13, "Sr": 9, "Zr": 9}, "structure": {"method": "A learned potential's quench, last relaxed in r²SCAN+rVV10 by our DFT code.", "cubic_cell_side_angstrom": 10.931, "positions_angstrom": {"Al": [[1.93, 5.59, 4.75], [0.3, 3.52, 0.98], [3.2, 10.2, 2.42], [6.04, 5.73, 0.62], [7.45, 7.92, 0.36], [9.32, 6.71, 9.18], [9.08, 3.84, 8.0], [6.42, 4.29, 6.67], [1.64, 10.35, 8.59], [3.67, 3.75, 5.03]], "N": [[10.62, 10.04, 1.42], [9.43, 3.98, 1.12], [7.32, 6.58, 1.77], [9.05, 4.95, 9.5], [4.17, 5.67, 0.75], [6.76, 3.99, 0.13], [0.18, 1.87, 5.23], [5.48, 10.6, 8.64], [10.53, 7.08, 2.76], [9.99, 1.37, 2.57], [6.93, 1.2, 1.06], [8.04, 2.62, 4.36], [6.45, 6.88, 10.19], [2.38, 7.01, 9.96], [0.53, 9.37, 9.72], [4.46, 2.37, 8.12], [1.63, 4.39, 0.17], [1.11, 0.47, 7.23], [9.25, 7.3, 5.26], [8.0, 7.1, 7.82], [2.13, 7.37, 4.32], [3.39, 10.0, 4.24], [2.49, 8.6, 1.78], [9.29, 7.81, 10.82]], "O": [[0.43, 1.72, 0.43], [7.39, 3.23, 7.67], [2.95, 0.34, 9.3], [0.82, 3.44, 2.65], [5.78, 5.35, 7.97], [9.4, 0.28, 6.78], [4.66, 2.54, 0.13], [5.31, 7.88, 8.12], [5.43, 3.71, 5.32], [7.14, 5.58, 5.62], [6.88, 10.32, 3.08], [3.24, 2.11, 4.6], [10.33, 2.58, 7.85], [10.91, 7.08, 8.45], [1.91, 0.54, 2.39], [9.04, 10.52, 10.29], [5.69, 3.16, 2.53], [8.65, 2.36, 10.06], [9.37, 4.98, 6.72], [6.74, 10.11, 5.81], [4.63, 10.83, 1.66], [2.07, 8.69, 7.92], [3.79, 0.14, 6.71], [4.6, 7.65, 3.28], [0.47, 9.98, 4.57], [8.98, 5.12, 3.55], [6.57, 9.39, 0.65], [3.41, 4.68, 9.21], [0.24, 5.22, 4.71], [2.68, 4.72, 6.1], [4.44, 7.94, 5.77], [3.17, 4.86, 3.62]], "Si": [[0.4, 0.67, 1.78], [3.55, 8.33, 4.47], [6.26, 10.66, 1.63], [6.47, 6.82, 8.53], [4.22, 0.71, 8.27], [1.21, 7.89, 9.18], [2.78, 5.47, 10.55], [8.49, 6.28, 6.39], [10.64, 1.35, 6.79], [10.15, 9.38, 10.81], [6.04, 2.66, 1.0], [8.47, 3.89, 10.65], [10.04, 6.27, 4.18]], "Sr": [[3.08, 2.95, 2.01], [1.76, 2.77, 8.97], [6.86, 8.02, 4.05], [4.37, 8.93, 10.33], [7.7, 0.75, 8.4], [5.53, 1.06, 4.54], [3.38, 6.51, 7.52], [8.92, 0.09, 4.41], [10.55, 8.96, 6.71]], "Zr": [[5.26, 9.54, 6.89], [2.0, 0.52, 5.27], [8.99, 1.12, 0.71], [3.21, 6.7, 2.27], [7.11, 4.13, 3.81], [9.28, 6.08, 1.46], [5.14, 3.68, 9.35], [0.78, 8.74, 2.98], [10.22, 3.08, 3.87]]}}, "density": {"method": "The volume that VASP's r²SCAN+rVV10 gave after the learned potential's quench.", "known_error": "It was 4% from the measured density (root mean square) in 45 oxide glasses and dense films.", "g_per_cm3": 3.93}, "thermal_conductivity": {"method": "Calculated by the harmonic theory of Allen and Feldman, in r²SCAN+rVV10 without spin, by our plane-wave PAW DFT code. That relaxed the cell's atoms again at its volume, to 0.003 eV/Å, and found its force constants by perturbation theory, at 500 eV and Γ. They were interpolated to 4×4×4 wavevectors, with the long-ranged forces of the Born charges. A mode's diffusivity sums its couplings to the others by the heat flux, and we gave that sum's delta function a Gaussian's standard deviation of 1.4 meV, which is four spacings of the lower half of the modes. The modes have Bose–Einstein statistics, and the structure is frozen at every temperature. Anharmonicity, the long free paths of sound waves, any electrons' heat and a film's interfaces are left out.", "known_error": "It usually reads low, and it failed its check on films. For about 55 bulk oxide glasses at room temperature, it gave a median 0.8 of the measured value, and 0.65 to 1.1 for eight in ten. About a quarter of those were measured as diffusivities, which we multiplied by our own heat capacities. For 19 oxide and nitride films the median was 0.8 too, but that range was 0.5 to 1.6, and it predicted the changes between one laboratory's films no better than assuming none. In–Zn and In–Ga–Zn oxides read 0.45 to 0.75, and no oxide of Hf or Zr could be checked. Other temperatures are nearly unchecked, and the cold values can be much lower still, as Si₃N₄'s was at 100 K.", "at_300_k_w_per_m_k": 0.775, "along_x_y_and_z_at_300_k_w_per_m_k": [0.809, 0.861, 0.654], "by_temperature_w_per_m_k": {"100 K": 0.382, "150 K": 0.532, "200 K": 0.639, "250 K": 0.717, "300 K": 0.775, "400 K": 0.85, "500 K": 0.894, "600 K": 0.921}}, "dielectric_response": {"method": "Perturbation theory in r²SCAN+rVV10 by our DFT code, on a shifted 2×2×2 mesh, with the ions' part from the harmonic modes at Γ. One soft mode can dominate that part in a cell.", "known_error": "These weren't themselves checked against measurements. In 356 oxide cells both constants were a median 2% above those of a method in VASP, whose static constant erred by about 25% against measured oxides. That one was 1.6 to 1.8 times too high for five of nine films with much La or Zr, and only 0.4 to 0.6 of the four highest measured constants, those of Nb₂O₅, SrTa₂O₆, LaLuO₃ and a bismuth borate.", "electronic_dielectric_constant": 3.85, "static_dielectric_constant": 13.8, "mean_born_charges_e": {"Al": 2.65, "N": -2.54, "O": -2.1, "Si": 3.06, "Sr": 2.56, "Zr": 4.33}}, "run_times": ["r²SCAN+rVV10 relaxation, perturbation theory with a field and Allen–Feldman sums in our DFT code (97 atoms): 408 s on 16 vCPUs (AMD EPYC)."]}